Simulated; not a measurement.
{"formula": "TaNb2Ga2", "space_group": "P4/mbm", "property": "relaxed structure and formation energy", "method": {"name": "r²SCAN", "program": "dft", "known_error": "On alloys and other crystals with few anions or none in our tests, it missed measured formation enthalpies by 0.05 eV per atom and volumes by 1.5% on average. Its competing phases and elements may have used any of our builds. Put on one zero, their energies agreed within 0.13 meV per atom in nine of ten, but about one magnetic run in fifty ended in another state."}, "notes": ["A learned potential took the relaxation's first steps, and DFT finished it. No distortion of lower symmetry was looked for, except any that an order of spins or orbitals brings, so the crystal may be unstable against one.", "The values with spin–orbit coupling rest on a further run, with no atom moved. All the others leave it out.", "The hull is built from a list of measured and predicted phases of these elements, in the same method. Most of those were relaxed by a learned potential and then loosely by DFT, which in a few left the potential's cell as it was.", "In our tests the cohesive energies of 22 transition metals missed by 0.4 eV per atom on average, and a compound carries its elements' errors in proportion.", "The states at the Fermi level are averaged over about 0.1 eV.", "The formation energy is relative to bcc Ta, bcc Nb and α-Ga.", "Our list of phases has no other structure of this formula, so none was compared."], "structure": {"cell": {"a": 6.884, "c": 3.506}, "sites": [["Ta", "2a", 0, 0, 0], ["Nb", "4h", 0.1756, 0.6756, 0.5], ["Ga", "4g", 0.3744, 0.8744, 0]], "relaxed_in": "r²SCAN", "before_relaxation": {"source": "a calculated one from the Open Quantum Materials Database", "space_group": "P4/mbm", "cell": {"a": 6.928, "c": 3.511}, "sites": [["Ta", "2a", 0, 0, 0], ["Nb", "4h", 0.1754, 0.6754, 0.5], ["Ga", "4g", 0.3739, 0.8739, 0]]}}, "values": {"formation_energy_eV_per_atom": -0.445, "energy_above_hull_meV_per_atom": 0, "cohesive_energy_eV_per_atom": 5.75, "band_gap_eV": 0.0, "states_at_fermi_level_per_eV_per_atom": 0.35, "unenhanced_sommerfeld_coefficient_mJ_per_K2_per_mol_of_atoms": 0.82, "density_g_per_cm3": 10.12, "volume_Å3_per_atom": 16.62, "magnetic_order": "none", "formation_energy_with_spin_orbit_eV_per_atom": -0.448, "band_gap_with_spin_orbit_eV": 0.0, "states_at_fermi_level_with_spin_orbit_per_eV_per_atom": 0.36, "dimensions_of_bonding": 3, "is_polar": false, "nearest_neighbours_Å": {"Ga–Ga": 2.45, "Nb–Ga": 2.61, "Ta–Ga": 2.72}, "neighbours": {"Ta": "4 Ga at 2.72 Å, 8 Nb at 3.09 Å and 2 Ta at 3.51 Å", "Nb": "6 Ga (2 at 2.61 and 4 at 2.74 Å), 4 Ta at 3.09 Å and 7 Nb (1 at 3.42, 2 at 3.51 and 4 at 3.59 Å)", "Ga": "1 Ga at 2.45 Å, 6 Nb (2 at 2.61 and 4 at 2.74 Å) and 2 Ta at 2.72 Å"}, "lowest_mixture_of_other_formulas": [{"formula": "Nb3Ga2", "space_group": "P4/mbm", "share_of_atoms": 0.667, "formation_energy_eV_per_atom": -0.449, "structure_is_from": "the Materials Project"}, {"formula": "Ta3Ga2", "space_group": "P4/mbm", "share_of_atoms": 0.333, "formation_energy_eV_per_atom": -0.364, "structure_is_from": "the Materials Project"}], "energy_above_that_mixture_meV_per_atom": -25}, "notes_on_the_results": {"notes": ["The relaxed crystal is itself among the listed phases, one from OQMD.", "No lower state came from starting with parallel spins."]}, "run_times": {"relaxation_and_ground_state": ["The learned potential PET-MAD, first guess at the structure, which DFT may not use (10 atoms): 17 s on 4 vCPUs (AMD EPYC).", "r²SCAN single point, 5 runs (10 atoms): from 9 s (180 k-points, light settings) to 17 s (504 k-points) on 4 vCPUs (AMD EPYC), summing to 67 s.", "r²SCAN relaxation (10 atoms, 216 k-points, 5 steps): 19 s on 4 vCPUs (AMD EPYC).", "r²SCAN relaxation (10 atoms, 504 k-points, 4 steps): 12 s on 16 vCPUs (AMD EPYC).", "r²SCAN single point with band energies (10 atoms, 252 k-points, bands at 148 k-points): 9 s on 16 vCPUs (AMD EPYC).", "r²SCAN single point with density of states (10 atoms, 108 k-points, 864-point k-mesh for the density of states): 19 s on 4 vCPUs (AMD EPYC).", "r²SCAN+SOC single point with density of states (10 atoms, 108 k-points, 864-point k-mesh for the density of states): 18 s on 16 vCPUs (AMD EPYC).", "Together these used 19 vCPU-minutes."]}}